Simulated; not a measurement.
{"formula": "WMoSe4", "space_group": "P-6m2", "property": "infrared spectrum", "method": {"name": "r²SCAN+rVV10, from the harmonic vibrations at Γ and the Born charges, with the response to a field in r²SCAN", "program": "dft", "known_error": "In our tests of r²SCAN on 200 measured infrared and Raman lines of 41 crystals, half of the frequencies were within 1.6% and nine in ten within 7%, soft ones worst, but no intensity was compared with a measurement."}, "notes": ["By symmetry, the optical modes are 2A1′ + 2E″, seen in Raman spectra alone; 3A2″, seen in infrared spectra alone; and 3E′, seen in both Raman and infrared spectra.", "Only a few kinds of bond are examined in naming a mode's motion, so it may also stretch others.", "The lines are at their harmonic, transverse frequencies. Stability away from Γ wasn't calculated. Intensities are areas, averaged over directions and for a mole of the formula as it's written. A relative one has the largest as 100, and is null where symmetry forbids the line. Brackets give the direction of the field that is absorbed. Only the main shares of the kinetic energy are given.", "The values leave out spin–orbit coupling."], "caution": "The crystal's structure or ground state is in some doubt; see the notes after the results.", "structure": {"cell": {"a": 3.302, "c": 13.122}, "sites": [["W", "1a", 0, 0, 0], ["Mo", "1d", "1/3", "2/3", 0.5], ["Se", "2g", 0, 0, 0.3736], ["Se", "2h", "1/3", "2/3", 0.1269]], "relaxed_in": "r²SCAN+rVV10", "starting_structure": "a calculated one from the Alexandria database"}, "values": {"infrared_active_lines": 6, "strongest_line_cm-1": 287, "its_intensity_km_per_mol": 85.5, "total_intensity_km_per_mol": 125, "highest_polar_longitudinal_frequency_cm-1": 355, "lines": [{"frequency_cm-1": 23, "symmetry": "E′ (⊥ c)", "relative_intensity": 0, "raman_active": true, "kinetic_energy": "Se 55%, W 23%, Mo 22%"}, {"frequency_cm-1": 40, "symmetry": "A2″ (∥ c)", "relative_intensity": 0, "raman_active": false, "kinetic_energy": "Se 55%, W 23%, Mo 22%"}, {"frequency_cm-1": 169, "symmetry": "E″", "relative_intensity": null, "raman_active": true, "kinetic_energy": "Se 100%"}, {"frequency_cm-1": 175, "symmetry": "E″", "relative_intensity": null, "raman_active": true, "kinetic_energy": "Se 100%", "motion": "stretches W–Se"}, {"frequency_cm-1": 245, "symmetry": "A1′", "relative_intensity": null, "raman_active": true, "kinetic_energy": "Se 100%", "motion": "stretches Mo–Se"}, {"frequency_cm-1": 248, "symmetry": "E′ (⊥ c)", "relative_intensity": 31, "raman_active": true, "kinetic_energy": "Se 54%, W 46%", "motion": "stretches W–Se"}, {"frequency_cm-1": 253, "symmetry": "A1′", "relative_intensity": null, "raman_active": true, "kinetic_energy": "Se 100%", "motion": "stretches W–Se"}, {"frequency_cm-1": 287, "symmetry": "E′ (⊥ c)", "relative_intensity": 100, "raman_active": true, "kinetic_energy": "Mo 62%, Se 38%", "motion": "stretches Mo–Se"}, {"frequency_cm-1": 308, "symmetry": "A2″ (∥ c)", "relative_intensity": 5, "raman_active": false, "kinetic_energy": "Se 54%, W 46%", "motion": "stretches W–Se"}, {"frequency_cm-1": 354, "symmetry": "A2″ (∥ c)", "relative_intensity": 10, "raman_active": false, "kinetic_energy": "Mo 62%, Se 38%", "motion": "stretches Mo–Se"}]}, "ground_state": {"method": "r²SCAN+rVV10", "program": "dft", "energy_above_hull_meV_per_atom": 1, "magnetic_order": "none"}, "notes_on_the_results": {"notes": ["The Born charges, as means over directions and each element's atoms, are −0.93 for W, −1.32 for Mo and 0.56 for Se. A line's dipole needn't follow from the mean Born charges, since their principal values run from −1.62 to −0.73 for Mo and from 0.30 to 0.81 for Se.", "The remaining notes are on the crystal's structure and ground state.", "At its size, the gap in r²SCAN+rVV10 is typically 20 to 40% too narrow, by our tests, and can be under half the real one."]}, "run_times": {"this_property": ["r²SCAN+rVV10 finite-difference Γ-point phonons with their ground state (6 atoms, 300 k-points): 36 s on 16 vCPUs (AMD EPYC).", "r²SCAN DFPT permittivity and Born charges with their ground state (6 atoms, 300 k-points, further k-points of its own for the field's response): 19 s on 16 vCPUs (AMD EPYC).", "Together these used 15 vCPU-minutes."]}}